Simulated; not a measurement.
{"formula": "LaIrGeSi2", "space_group": "I4mm", "property": "band gap", "method": {"name": "HSE06, without phonons or spin–orbit coupling", "program": "dft", "known_error": "In our tests HSE06 closed several narrow gaps, of up to 0.3 eV, and an optical one of 0.75 eV. A zero can also be false where the real crystal has a lower symmetry."}, "values": {"band_gap_eV": 0.0, "band_gap_with_spin_orbit_eV": null}, "structure": {"cell": {"a": 4.326, "c": 10.031}, "sites": [["La", "2a", 0, 0, 0], ["Ir", "2a", 0, 0, 0.3363], ["Ge", "2a", 0, 0, 0.5823], ["Si", "4b", 0, 0.5, 0.2375]], "relaxed_in": "r²SCAN", "starting_structure": "a calculated one from the Open Quantum Materials Database"}, "ground_state": {"method": "r²SCAN", "program": "dft", "energy_above_hull_meV_per_atom": 0, "band_gap_eV": 0.0, "band_gap_with_spin_orbit_eV": 0.0, "magnetic_order": "none"}, "notes_on_the_results": {"notes": ["HSE06 with spin–orbit coupling wasn't run, since so plain a metal would have no gap with it either."]}, "run_times": {"this_property": ["HSE06 single point with band energies (5 atoms, 147 k-points, bands at 6 k-points): 59 s on 16 vCPUs (AMD EPYC)."]}}